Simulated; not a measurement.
{"formula": "AgCu2SbS4", "space_group": "I-42m", "property": "point defect", "of": {"defect": "interstitial H"}, "method": {"name": "HSE06 supercell at one k-point, with the atoms held where r²SCAN left them after a search in PBEsol, and corrected for its size", "program": "VASP 6.6.1, with our DFT code for the band gap and the permittivities, and pydefect 0.10.1 for the correction", "known_error": "This sort of defect wasn't checked systematically, but donors' levels deeper than 0.1 eV were 0.3 eV from measured ones on average, and anion vacancies' 0.5 eV; those tests had no host whose gap r²SCAN closes."}, "notes": ["Charges from +1 to −1 were calculated, in a supercell of 48 atoms whose images lie 10.3 Å apart. There, at one mean-value k-point, away from Γ, VASP relaxed eleven defect structures with PBEsol, and then, with r²SCAN, the best at each charge that the defect held. A relaxation stops, often at its first step in the second functional, once it is predicted to gain under 4 meV more in the first or 8 meV in the second, and that gain is counted. One that runs out of steps may have up to 50 meV left. The size correction (after Kumagai and Oba) uses a static permittivity of 14.9 to 19.5 by axis, from our DFT code's perturbation theory with r²SCAN. That functional gives this crystal next to no gap, so the permittivity is a rough one, from a coarse k-mesh that avoids the points of high symmetry.", "Only its likeliest places were calculated, so a lower one may have been missed. Only the nearest neighbours are listed, so longer bonds may be left out.", "The values leave out spin–orbit coupling.", "The remaining notes are on the crystal's structure and ground state.", "r²SCAN puts Cu's and Ag's filled d levels too high, so such a compound's gap is typically 0.6 to 1.1 eV too narrow, and can close."], "caution": "Some of these results are doubtful; see the notes after them.", "values": {"host_band_gap_eV": 0.71}, "structure": {"cell": {"a": 5.579, "c": 10.71}, "sites": [["Ag", "2a", 0, 0, 0], ["Cu", "4d", 0, 0.5, 0.25], ["Sb", "2b", 0, 0, 0.5], ["S", "8i", 0.2402, 0.2402, 0.3603]], "relaxed_in": "r²SCAN", "starting_structure": "a calculated one from the Alexandria database"}, "ground_state": {"method": "r²SCAN", "program": "our DFT code", "energy_above_hull_meV_per_atom": 18, "magnetic_order": "none"}, "notes_on_the_results": {"notes": ["VASP then ran HSE06 on three of the defect's structures and on the perfect cell, with the atoms held. Those are the states that were stable in r²SCAN or might become so, and the hybrid hasn't tested any other charge. The valence-band top is the perfect cell's highest level, moved by r²SCAN's step from its k-point to the true top, and the gap of 0.7 eV is HSE06's by our DFT code.", "As the Fermi level rises through the gap, the defect's charge seems to go from +1 to −1. (+1/−1) isn't settled: at a charge of 0, not every starting structure settled in the search for a distortion that traps its electron. Whatever that state's energy, the charges +1 and −1 cross 0.55 eV above the valence-band top and 0.16 eV below the conduction-band bottom, so the donor level is at least that deep. The charge of −1 may not be stable at all, since the state at a charge of 0 may lie lower.", "Counting from the valence-band top, the study from r²SCAN's energies, in the same gap, has (+1/−1) at 0.53 eV.", "At a charge of +1, it has 1 S at 1.36 Å, and one Ag atom has moved 0.8 Å away from it. At a charge of −1, it has 1 S at 1.33 Å, and one S atom has moved 0.8 Å towards it.", "Not every starting structure settled in the search for a distortion that traps an electron at a charge of +1, so a lower state at a charge of 0 may have been missed.", "These further numbers aren't settled. By HSE06's own states, at +1, 0 and −1, (+1/0) lies 0.01 eV inside the conduction band.", "In r²SCAN the crystal's bands meet or nearly do, so its step to the valence-band top is rough."]}, "run_times": {"this_property": ["Our DFT code, r²SCAN single point (8 atoms, 75 k-points): 9 s on 4 vCPUs (AMD EPYC).", "Our DFT code, HSE06 single point with band energies, 2 runs (8 atoms, 5×5×5 k-mesh): 37 s (bands at 2 k-points) and 1.8 min (bands at 3 k-points) on 16 vCPUs (AMD EPYC).", "Our DFT code, HSE06 single point (8 atoms, 5×5×5 k-mesh): 39 s on 16 vCPUs (AMD EPYC).", "Our DFT code, r²SCAN single point with band energies (8 atoms, 147 k-points, bands at 4 k-points): 6 s on 4 vCPUs (AMD EPYC 9R45).", "Our DFT code, r²SCAN DFPT permittivity and Born charges with their ground state (8 atoms, 75 k-points): 9.4 min on 4 vCPUs (Intel Xeon 6975P-C).", "Our DFT code, r²SCAN DFPT Γ-point phonons with their ground state (8 atoms, 75 k-points): 47 min on 4 vCPUs (Intel Xeon Platinum 8259CL).", "pydefect, finite-size charge corrections, 13 runs: 2 to 3 s each on 4 vCPUs, summing to 27 s.", "Its runs, timed or not, include those on the perfect crystal, and the semilocal search for the defect's structures."]}}